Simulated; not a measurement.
{"formula": "C20H17NO", "space_group": "P-1", "property": "Bader charges", "method": {"name": "r²SCAN+rVV10, with Bader's analysis of the density", "program": "our DFT code", "known_error": "In our tests on over 100 crystals, our DFT code's and VASP's mean charges of an element differed by 0.01 e in the median, and by about 0.3 e at most, in perchlorates, where our DFT code's match a calculation with all the electrons."}, "notes": ["Sites are numbered by element in the order of the structure's list, and are given only where an element's atoms differ by 0.05 e or more.", "A Bader charge is not an oxidation state: in a salt it's usually smaller, and in an alloy it also counts how the atoms share the space.", "Our own script averages the atoms' charges, and gives any maximum of the density on a bond between two like atoms of a non-metal or metalloid to those atoms.", "The remaining notes are on the crystal's structure and ground state.", "In a crystal of molecules, the gap in r²SCAN+rVV10 was typically 35 to 45% narrower than by G₀W₀ in our tests."], "structure": {"cell": {"a": 7.635, "b": 10.1, "c": 11.23, "alpha": 115.61, "beta": 111.42, "gamma": 90.59}, "sites": [["C", "2i", 0.0509, 0.4271, 0.1219], ["C", "2i", 0.0648, 0.6421, 0.3857], ["C", "2i", 0.0966, 0.4732, 0.7088], ["C", "2i", 0.1005, 0.5827, 0.8401], ["C", "2i", 0.1809, 0.9081, 0.801], ["C", "2i", 0.2101, 0.5443, 0.2156], ["C", "2i", 0.2175, 0.6506, 0.3485], ["C", "2i", 0.2206, 0.0585, 0.6793], ["C", "2i", 0.2432, 0.0512, 0.8051], ["C", "2i", 0.2649, 0.481, 0.6731], ["C", "2i", 0.2831, 0.2028, 0.5593], ["C", "2i", 0.2865, 0.3421, 0.559], ["C", "2i", 0.2862, 0.0775, 0.4401], ["C", "2i", 0.2928, 0.1914, 0.6881], ["C", "2i", 0.2797, 0.9482, 0.19], ["C", "2i", 0.2952, 0.0867, 0.3221], ["C", "2i", 0.3073, 0.3531, 0.4451], ["C", "2i", 0.3123, 0.2276, 0.3286], ["C", "2i", 0.3334, 0.1823, 0.9358], ["C", "2i", 0.397, 0.3111, 0.9352], ["H", "2i", 0.045, 0.3447, 0.018], ["H", "2i", 0.0719, 0.7236, 0.49], ["H", "2i", 0.0573, 0.836, 0.7011], ["H", "2i", 0.1437, 0.9288, 0.8917], ["H", "2i", 0.1462, 0.9611, 0.5746], ["H", "2i", 0.1313, 0.9115, 0.1082], ["H", "2i", 0.2256, 0.6726, 0.9126], ["H", "2i", 0.2959, 0.8441, 0.8072], ["H", "2i", 0.2853, 0.9701, 0.4401], ["H", "2i", 0.3158, 0.4612, 0.4473], ["H", "2i", 0.3288, 0.5525, 0.1862], ["H", "2i", 0.3441, 0.7387, 0.4241], ["H", "2i", 0.3282, 0.2408, 0.2421], ["H", "2i", 0.3174, 0.8556, 0.2135], ["H", "2i", 0.3567, 0.1851, 0.0381], ["H", "2i", 0.3708, 0.9683, 0.1416], ["H", "2i", 0.467, 0.4142, 0.0361], ["O", "2i", 0.376, 0.5998, 0.7276], ["N", "2i", 0.3805, 0.3163, 0.8151]], "relaxed_in": "r²SCAN+rVV10", "starting_structure": "a measured one from the Crystallography Open Database"}, "values": {"mean_charges_e": {"C": 0.08, "H": 0.05, "O": -1.19, "N": -1.29}, "charges_of_unlike_sites_e": {"C1": -0.03, "C2": -0.05, "C3": -0.03, "C4": -0.03, "C5": -0.03, "C6": -0.04, "C7": -0.04, "C8": -0.04, "C9": -0.01, "C10": 1.04, "C11": -0.03, "C12": -0.05, "C13": -0.05, "C14": 0.55, "C15": -0.02, "C16": -0.01, "C17": -0.03, "C18": -0.03, "C19": -0.05, "C20": 0.55, "H1": 0.05, "H2": 0.05, "H3": 0.04, "H4": 0.02, "H5": 0.05, "H6": 0.02, "H7": 0.07, "H8": 0.08, "H9": 0.05, "H10": 0.09, "H11": 0.09, "H12": 0.05, "H13": 0.07, "H14": 0.03, "H15": 0.06, "H16": 0.03, "H17": 0.1}, "mean_basin_volumes_Å3": {"C": 10.5, "H": 6.4, "O": 17.7, "N": 14.4}}, "ground_state": {"method": "r²SCAN+rVV10", "program": "our DFT code", "energy_above_hull_meV_per_atom": 167, "magnetic_order": "none"}, "notes_on_the_results": {"notes": ["The remaining notes are on the crystal's structure and ground state.", "Its volume ends 9% smaller than in the measured structure from which it began. The calculation leaves out thermal and zero-point expansion."]}, "run_times": {"this_property": ["Our DFT code, r²SCAN+rVV10 single point with Bader charges (78 atoms, 64 k-points): 54 s on 16 vCPUs (Intel Xeon)."]}}